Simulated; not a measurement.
{"formula": "KYGeCl6", "space_group": "P-31c", "property": "relaxed structure and formation energy", "method": {"name": "r²SCAN+rVV10", "program": "dft"}, "notes": ["A learned potential took the relaxation's first steps, and DFT finished it. No distortion of lower symmetry was looked for, except any that an order of spins or orbitals brings, so the crystal may be unstable against one.", "The hull is built from a list of measured and predicted phases of these elements, in the same method. Most of those were relaxed by a learned potential and then loosely by DFT, which in a few left the potential's cell as it was.", "In our tests the cohesive energies of 22 transition metals missed by 0.4 eV per atom on average, and a compound carries its elements' errors in proportion.", "Our list of phases has no other structure of this formula, so none was compared.", "The gap of a halide in r²SCAN+rVV10 is typically 25 to 35% too narrow, by our tests."], "values": {"formation_energy_eV_per_atom": -2.025, "energy_above_hull_meV_per_atom": 41, "cohesive_energy_eV_per_atom": 3.94, "band_gap_eV": 4.45, "gap_is_direct": false, "least_direct_gap_eV": 4.46, "density_g_per_cm3": 2.56, "volume_Å3_per_atom": 29.75, "magnetic_order": "none", "dimensions_of_bonding": 3, "is_polar": false, "nearest_neighbours_Å": {"Y–Cl": 2.64, "Ge–Cl": 2.66, "K–Cl": 3.09}, "neighbours": {"K": "6 Cl at 3.09 Å [KCl₆ octahedron]", "Y": "6 Cl at 2.64 Å [YCl₆ octahedron, angles 83 to 96°]", "Ge": "6 Cl at 2.66 Å [GeCl₆ octahedron, angles 82 to 96°]", "Cl": "1 Y at 2.64 Å, 1 Ge at 2.66 Å and 1 K at 3.09 Å"}, "shortest_distances_of_other_pairs_Å": {"Y–Ge": 3.98}, "lowest_mixture_of_other_formulas": [{"formula": "KY2Cl7", "space_group": "P2_1/c", "share_of_atoms": 0.37, "formation_energy_eV_per_atom": -2.654, "structure_is_from": "the Materials Project"}, {"formula": "K2YCl5", "space_group": "Pnma", "share_of_atoms": 0.296, "formation_energy_eV_per_atom": -2.572, "structure_is_from": "the Materials Project"}, {"formula": "GeCl4", "space_group": "P2_1/c", "share_of_atoms": 0.278, "formation_energy_eV_per_atom": -1.155, "structure_is_from": "the Materials Project"}, {"formula": "Ge", "share_of_atoms": 0.056}], "energy_above_that_mixture_meV_per_atom": 41}, "structure": {"cell": {"a": 6.899, "c": 12.992}, "sites": [["K", "2b", 0, 0, 0], ["Y", "2c", "1/3", "2/3", 0.25], ["Ge", "2d", "2/3", "1/3", 0.25], ["Cl", "12i", 0.0023, 0.3701, 0.1348]], "relaxed_in": "r²SCAN+rVV10", "before_relaxation": {"source": "a calculated one from the Alexandria database", "space_group": "P-31c", "cell": {"a": 6.987, "c": 13.785}, "sites": [["K", "2b", 0, 0, 0], ["Y", "2c", "1/3", "2/3", 0.25], ["Ge", "2d", "2/3", "1/3", 0.25], ["Cl", "12i", 0.0036, 0.3713, 0.1407]]}}, "notes_on_the_results": {"notes": ["Through its 6 Cl, Y shares edges with 3 Ge. Through its 6 Cl, Ge shares edges with 3 Y. That count leaves out K.", "The formation energy is relative to bcc K, hcp Y (ferromagnetic in r²SCAN+rVV10, unlike the real metal; the moments lower that metal by about 40 meV per Y atom), diamond Ge and Cl₂ molecules.", "No moments survive from a start with parallel spins.", "The band gap is indirect, from M to a point near k = (0.34, 0.26, 0.32). At their nearest, the two edges' k-points lie 0.28 Å⁻¹ apart. The least direct gap lies at a point near k = (0.38, 0.22, 0.31). Here k is in the reciprocal axes of the conventional cell."], "on_the_method": {"known_error": "On compounds with a large volume per atom in our tests, it missed measured formation enthalpies by 0.06 eV per atom and volumes by 1.7% on average. Its competing phases and elements may have used any of our builds. Put on one zero, their energies agreed within 0.13 meV per atom in nine of ten, but about one magnetic run in fifty ended in another state."}}, "run_times": {"relaxation_and_ground_state": ["The learned potential PET-MAD, first guess at the structure, which DFT may not use (18 atoms): 12 s on 4 vCPUs (AMD EPYC).", "r²SCAN+rVV10 single point, 2 runs (18 atoms): 16 s (32 k-points, spin-polarised) and 29 s (75 k-points) on 4 vCPUs.", "r²SCAN+rVV10 relaxation (18 atoms, 32 k-points, 7 steps): 11 s on 16 vCPUs (AMD EPYC).", "r²SCAN+rVV10 single point with band energies, 3 runs (18 atoms, 32 k-points): from 9 s (bands at 33 k-points) to 10 s (bands at 26 k-points) on 16 vCPUs, summing to 28 s.", "Together these used 14 vCPU-minutes."]}}